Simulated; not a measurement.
{"formula": "LaRh3Sn2", "space_group": "P6/mmm", "property": "electric field gradients and quadrupole couplings", "method": {"name": "r²SCAN", "program": "dft", "known_error": "In our tests on 74 crystals, 83 quadrupole couplings of various elements lay typically 10% from the measured ones, and within 25% four times in five, though small ones can be far off."}, "notes": ["The gradients are for atoms at rest. Vzz is the tensor's principal value of largest size. A coupling is the size of eQVzz/h, for the isotope's tabulated quadrupole moment Q (Stone, IAEA, INDC(NDS)-0833, 2021).", "Spin–orbit coupling is left out, which can move the gradients at and beside Sn. In our tests it moved some heavy elements' by next to nothing, and Bi's in Bi₂Se₃ by over half."], "caution": "Some of these results are doubtful; see the notes after them.", "structure": {"cell": {"a": 5.855, "c": 4.059}, "sites": [["La", "1a", 0, 0, 0], ["Rh", "3g", 0.5, 0, 0.5], ["Sn", "2c", "1/3", "2/3", 0]], "relaxed_in": "r²SCAN", "starting_structure": "a calculated one from the Open Quantum Materials Database"}, "values": {"sites": {"La": {"Vzz_1e21_V_per_m2": 7.59, "asymmetry": 0.0, "Vzz_axis": "along c", "isotope": "139La", "quadrupole_coupling_size_MHz": 37.8, "highest_NQR_line_MHz": 8.1}, "Rh": {"Vzz_1e21_V_per_m2": 2.8, "asymmetry": 0.07}, "Sn": {"Vzz_1e21_V_per_m2": -14.9, "asymmetry": 0.0}}}, "ground_state": {"method": "r²SCAN", "program": "dft", "energy_above_hull_meV_per_atom": 56, "magnetic_order": "none"}, "notes_on_the_results": {"notes": ["At Rh and Sn, a coarser mesh of k-points may change the gradient by up to a quarter, or by 0.04 × 10²¹ V/m² where it is small.", "The remaining notes are on the crystal's structure and ground state.", "The crystal lies 56 meV per atom above another structure of this formula, one built by analogy with a form of CaRh₃Sn₂, in space group P6mm."]}, "run_times": {"this_property": ["r²SCAN single point with electric field gradients, 2 runs (6 atoms): 20 s (1,936 k-points) and 29 s (3,920 k-points) on 4 vCPUs (Intel Xeon)."]}}